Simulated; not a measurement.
{"formula": "Dy3Ni6Si2", "space_group": "Im-3m", "property": "optical response and colour of a metal", "method": {"name": "r²SCAN", "program": "our DFT code", "known_error": "In our tests on 21 metals, its reflectance near 633 nm missed the measured one by 4 percentage points in the median, but by 19 to 28 in copper, TiN and AuAl₂, and in an earlier test by 38 in VN."}, "notes": ["The spectrum is that of independent particles, without local fields or spin–orbit coupling. The free electrons' damping isn't calculated, but taken as 0.1 eV. The transitions between bands are smeared by 0.1 eV, and their lifetimes, which would smooth peaks and dips, are left out.", "A reflectance is a flat surface's at normal incidence, and the colour is that of its mirror reflection in daylight. They and ε are means over polarisations. The film is free-standing and has that mean ε, and the sunlight is AM1.5G. The sphere is far smaller than the wavelength, and a value for a range is a mean over photon energy.", "The 4f electrons of Dy are held in the core, so every transition from or to them is missing.", "The remaining notes are on the crystal's structure and ground state.", "Dy is calculated as trivalent, with its 4f electrons held in the core, so their moment and levels are left out. Its PAW file is pslibrary's, regenerated with an added f projector that was set by agreement with VASP."], "caution": "Some of these results are doubtful; see the notes after them.", "values": {"unscreened_plasma_energy_of_free_electrons_eV": null, "lowest_plasmon_eV": null, "interband_onset_eV": null, "reflectance_percent": {"450 nm": 45, "550 nm": 67, "633 nm": 68, "650 nm": 69}, "permittivity_at_633_nm": {"ε1": -12, "ε2": 28}, "interband_ε2": {"0.5 eV": 86, "0.75 eV": 60, "1 eV": 28, "1.25 eV": 23, "1.5 eV": 36, "2 eV": 27, "3 eV": 11, "5 eV": 8.0}, "plasmonic_quality_−ε1/ε2_at_633_nm": 0.43, "colour_CIELAB": {"L*": 85, "a*": -5, "b*": 16, "C*": 17}, "sunlight_absorbed_by_an_opaque_piece_percent": 40, "daylight_through_a_10_nm_film_percent": 21, "absorption_of_a_small_sphere_in_water_um2_per_um3": {"400 to 700 nm": 18, "700 to 1350 nm": 3.5}, "mean_interband_ε2_from_800_to_2500_nm": 42}, "structure": {"cell": {"a": 8.7}, "sites": [["Dy", "12e", 0.2872, 0, 0], ["Ni", "24h", 0, 0.3301, 0.3301], ["Si", "8c", 0.25, 0.25, 0.25]], "relaxed_in": "r²SCAN", "starting_structure": "a calculated one from the Materials Project"}, "ground_state": {"method": "r²SCAN", "program": "our DFT code", "energy_above_hull_meV_per_atom": 0, "magnetic_order_without_4f_moments": "none"}, "notes_on_the_results": {"notes": ["In this method it is a semimetal, whose few free carriers depend on how the Fermi level is smeared. Their plasma energy comes out about 1.5 eV, which is too rough to count as a value, and the plasmon gets none either.", "Up to 8 eV, the mean ε₂ of the transitions between bands has local peaks of 52 at 1.7 eV, 12 at 3.7 eV and 8.0 at 5.0 eV. It is already over 1 at 0.3 eV, the lowest energy that is looked at, so no onset is given.", "Between 0.5 and 5 eV, a small sphere of it in water absorbs with its most prominent peak at 4.52 eV, where its cross-section for each volume is 70 μm² per μm³ and ε is −1.5 + 6.3i. The sphere's plasmon needs ε₁ near −3.5 and a small ε₂."]}, "run_times": {"this_property": ["Our DFT code, r²SCAN single point with independent-particle optics (22 atoms, 6×6×6 k-mesh, 340 bands, k·p interpolation between the k-points): 4.0 min on 4 vCPUs (AMD EPYC)."]}}